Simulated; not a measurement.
{"subject": "a clean grain boundary", "material": "Zr (hcp)", "boundary": "(11-22)[1-100] symmetric tilt boundary", "method": "Plane-wave PAW DFT in our DFT code, at 0 K, without vibrations or spin–orbit coupling. The cell is a periodic bicrystal of 40 atoms, with two equivalent boundaries about 14 Å apart. r²SCAN relaxed its atoms (to 0.01 eV/Å, from a shaken start in place of the program's test for saddles) and its third vector, with the other two held at r²SCAN's bulk lattice. The boundary's energy is the bicrystal's excess over the perfect crystal, on the same k-points in the plane. The work of separation is the energy to part one boundary into two faces in the same repeat, so it has no plastic work and no larger reconstruction. The faces are as the cut leaves them, and may keep part of the boundary. r²SCAN relaxed the faces on a coarser mesh, and their energy is on the bicrystal's. The values in PBEsol and RPBE are single points on r²SCAN's structures, scaled evenly to each method's own bulk volume. The bicrystal's mesh has 96 k-points, a Gaussian smearing of 0.15 eV is extrapolated to none, and the smooth cutoff's middle is 450 eV in r²SCAN, 450 eV in PBEsol and 450 eV in RPBE. The search for lower electronic states was on for these energies.", "search": "Potentials only proposed the structures. 5,976 trials, many with annealing, varied the grains' slide and the boundary's number of atoms, in repeats of up to 3 coincidence cells. Most ran on the learned potential NEP89, and the learned potential PET-MAD ranked the best. The first two searches, which were independent, ended on the same energy. r²SCAN relaxed 4 candidates, and this is the lowest that ended soundly, or the simplest within 0.003 J/m² plus 0.7% of it. The cut is the weakest that the potential found among 20 flat and wavy ones, with the two weakest compared in r²SCAN.", "lab_check": "This sort missed its lab check, of clean boundaries in metals. The median of three of our higher-energy boundaries stood for a polycrystal. The energies were measured hot, and ours are at 0 K. Works of separation are unchecked.", "our_tests": "These are of samples from all our crystals. Of 62 boundaries searched again, about three times as long and from other seeds, 4 fell by 3 to 5% in energy and no other by over 1%. In 30, grains 1.7 times as thick changed the energy by 1.3% on average (at most 6.5%), and the excess volume by 0.03 Å (10% of its mean). Relaxing 13 again, with no symmetry and the program's own tolerances and test for saddles, left 12 within 0.5%, while one grain of the other transformed. On six, VASP's r²SCAN was within 3% of our DFT code's in the work of separation, and in the energy within 4%, or 0.003 J/m² for a twin of 0.02.", "doubts": ["In our r²SCAN single points the ω phase lies about 15 meV an atom below hcp, so an ω-like core would be favoured.", "Some of these results are doubtful; see the notes after them."], "geometry": {"relation": "The upper grain is the lower one turned by 180° about the boundary's normal.", "disorientation_deg": 64, "lower_grain's_directions": {"x": "[1-100]", "y": "[11-2-3]"}, "r²SCAN_lattice_constants_A": [3.245, 3.245, 5.154], "in_series": ["symmetric tilt about [1-100], at 116° (the tilt angle, which is 0° on (0001))", "twins by 180° about the boundary's normal"]}, "boundary_energy_J_m2": {"r²SCAN": 0.196, "PBEsol": 0.226, "RPBE": 0.237}, "work_of_separation_J_m2": {"r²SCAN": 3.52, "PBEsol": 3.59, "RPBE": 3.01}, "agreement": "The methods agree on the sign of the boundary's energy, and span 21% of r²SCAN's value. The methods agree on the sign of the work of separation, and span 16% of r²SCAN's value.", "r²SCAN_plain_faces": {"about": "r²SCAN relaxed the perfect crystal's slab, 14 Å thick or more and in its smallest repeat, at the flat cut on this plane that the potential found weakest. Where the grains' planes differ, it's the mean of their two slabs. The work to those faces is the work of that cleaving less the boundary's energy.", "work_of_cleaving_the_perfect_crystal_J_m2": 3.72, "work_of_separation_to_those_faces_J_m2": 3.53}, "r²SCAN_form": {"about": "A bond joins atoms within 3.9 Å. An atom is disturbed if its nearest shells, of twelve or more atoms, lie, as a root mean square, over a tenth of the shortest bond from their places in either grain. A hole's radius is the distance from its middle to the nearest nucleus. Counts are for one boundary.", "excess_volume_A3_per_A2": 0.06, "repeat_in_coincidence_cells": 1, "repeat's_area_A2": 34.2, "the_boundary's_plane_is": "a glide plane", "disturbed_atoms_per_nm2": 35.1, "net_bonds_missing_per_nm2": 5.8, "bonds_cut_in_separation_per_nm2": 35.1, "shortest_distances_A": {"bicrystal": {"Zr–Zr": 3.03}, "bulk": {"Zr–Zr": 3.19}}, "roomiest_hole's_radius_A": {"bicrystal": 2.27, "bulk": 2.27}}, "r²SCAN_sites": {"about": "The 4 most disturbed of the boundary's unlike sites, and then the bulk's.", "columns": ["element", "height_over_the_boundary_A", "in_each_repeat", "bonds", "shortest_bond_A", "mean_bond_A", "voronoi_volume_A3"], "rows": [["Zr", 0.58, 4, 12, 3.03, 3.28, 23.8], ["Zr", 2.08, 4, 12, 3.03, 3.23, 23.2], ["Zr", 3.49, 4, 11, 3.1, 3.22, 24.1], ["Zr", 4.82, 4, 12, 3.07, 3.22, 23.5], ["Zr", "bulk", null, 12, 3.19, 3.22, 23.5]]}, "r²SCAN_structure": {"about": "The relaxed bicrystal, in Cartesian Å. One boundary lies at z = 13.79, and the other at about 0.", "cell": [[5.621, 0.0, 0.0], [0.0, 6.091, 0.0], [0.0, 0.0, 27.582]], "atoms": ["Zr 0.53 6.01 0.58", "Zr 5.09 2.97 0.58", "Zr 2.98 1.39 2.08", "Zr 2.64 4.43 2.08", "Zr 0.44 2.56 3.49", "Zr 5.18 5.61 3.49", "Zr 2.30 0.18 4.82", "Zr 3.32 3.22 4.82", "Zr 5.20 1.08 6.21", "Zr 0.42 4.13 6.21", "Zr 2.39 1.96 7.58", "Zr 3.23 5.01 7.58", "Zr 0.51 5.91 8.97", "Zr 5.11 2.87 8.97", "Zr 2.37 3.53 10.30", "Zr 3.25 0.48 10.30", "Zr 0.17 1.66 11.71", "Zr 5.45 4.70 11.71", "Zr 2.28 0.08 13.21", "Zr 3.34 3.12 13.21", "Zr 5.09 0.08 14.37", "Zr 0.53 3.12 14.37", "Zr 2.64 4.70 15.87", "Zr 2.98 1.66 15.87", "Zr 5.18 3.53 17.28", "Zr 0.44 0.48 17.28", "Zr 3.32 5.91 18.61", "Zr 2.30 2.87 18.61", "Zr 0.42 5.01 20.00", "Zr 5.20 1.96 20.00", "Zr 3.23 4.13 21.37", "Zr 2.39 1.08 21.37", "Zr 5.11 0.18 22.76", "Zr 0.51 3.22 22.76", "Zr 3.25 2.56 24.09", "Zr 2.37 5.61 24.09", "Zr 5.45 4.43 25.50", "Zr 0.17 1.39 25.50", "Zr 3.34 6.01 27.00", "Zr 2.28 2.97 27.00"]}, "notes_on_the_results": {"doubts": ["A lower candidate was set aside, since its grains had distorted to their middles or its relaxation hadn't ended.", "With all its atoms free, the cleaved cell's thin grains or its second boundary changed, and r²SCAN's work of separation was 3.42 J/m². So the half of it around that boundary was held, which can leave the work a few per cent high.", "60% of the cell's atoms fit neither grain, so this is a wide layer, perhaps of another phase, whose energy needn't be a sharp boundary's and may depend on the cell.", "So small an energy is sensitive to the k-points. ", "In r²SCAN the cleaved cell is spin-polarised."]}, "run_times": ["search for the boundary's low forms, on the learned potential NEP89 (in LAMMPS) and the learned potential PET-MAD, 2 runs: 804 to 820 s each on 16 vCPUs (AMD EPYC).", "r²SCAN relaxation of the bulk, in our DFT code (2 atoms): 30 s on 16 vCPUs (AMD EPYC).", "r²SCAN relaxation of one form of the boundary, with single points of it and of the perfect crystal, in our DFT code, 4 runs (36 to 40 atoms): 238 to 351 s each on 16 vCPUs (AMD EPYC 9755, Intel Xeon, Intel Xeon 6975P-C).", "r²SCAN single points of the bicrystal and the perfect crystal, in our DFT code (40 atoms): 1,002 s on 16 vCPUs (Intel Xeon).", "search for the weakest cut, on the learned potential PET-MAD, 2 runs (40 atoms): 51 to 92 s each on 16 vCPUs (AMD EPYC, Intel Xeon).", "r²SCAN relaxation and single point of the cleaved cell, in our DFT code, 4 runs (40 atoms): 3,760 to 8,048 s each on 16 vCPUs (AMD EPYC 9R45, Intel Xeon).", "PBEsol relaxation of the bulk, in our DFT code (2 atoms): 18 s on 16 vCPUs (AMD EPYC).", "PBEsol single points of the bicrystal and the perfect crystal, in our DFT code (40 atoms): 17 s on one H100.", "PBEsol single point of the cleaved cell, in our DFT code (40 atoms): 30 s on one H100.", "RPBE relaxation of the bulk, in our DFT code (2 atoms): 19 s on 16 vCPUs (AMD EPYC).", "RPBE single points of the bicrystal and the perfect crystal, in our DFT code (40 atoms): 21 s on one H100.", "RPBE single point of the cleaved cell, in our DFT code (40 atoms): 25 s on one H100.", "search for the perfect crystal's weakest flat cut, on the learned potential PET-MAD (22 atoms): 29 s on 8 vCPUs (AMD EPYC).", "r²SCAN relaxation and single point of the cleaved cell, in our DFT code (22 atoms): 1,342 s on 8 vCPUs (Intel Xeon)."]}